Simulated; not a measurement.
{"formula": "CoSbP", "space_group": "P2_1/c", "property": "spin–orbit splittings at the band edges", "method": {"name": "r²SCAN with spin–orbit coupling", "program": "dft", "known_error": "In our tests on 11 semiconductors with no atom heavier than tellurium, r²SCAN's split-off energies were typically 5% under the measured ones (in Carrier and Wei, arXiv:cond-mat/0403409), while its gaps are usually too narrow, and its spin splittings have had only one test against measurement (Sakano et al., arXiv:1205.3005)."}, "notes": ["The bands, and so the gap, were made self-consistent with spin–orbit coupling, with no atom moved.", "The crystal has an inversion, which with time reversal keeps every level twofold, so no band's spins are split.", "Coordinates of k are in the reciprocal axes of the conventional cell.", "The remaining notes are on the crystal's structure and ground state.", "r²SCAN puts the magnetic metals Cr, Fe and Co too low in energy beside many of their compounds, so one that has been made can seem unstable, most of all where that element is among its competing phases."], "caution": "The crystal's structure or ground state is in some doubt; see the notes after the results.", "values": {"r²SCAN_gap_without_the_coupling_eV": 0.19, "r²SCAN_gap_with_the_coupling_eV": 0.2, "valence_top_at": "near k = (0.42, 0, −0.33)", "conduction_bottom_at": "zone-boundary point k = (0.5, 0, 0)", "valence_spin_splitting_meV": 0, "valence_spin_splitting_coefficient_α_eV_Å": 0, "conduction_spin_splitting_meV": 0, "conduction_spin_splitting_coefficient_α_eV_Å": 0}, "structure": {"cell": {"a": 6.02, "b": 5.94, "c": 6.021, "beta": 114.91}, "sites": [["Co", "4e", 0.2014, 0.0183, 0.2026], ["Sb", "4e", 0.3442, 0.6271, 0.1401], ["P", "4e", 0.1443, 0.1419, 0.8342]], "relaxed_in": "r²SCAN", "starting_structure": "a calculated one from the Alexandria database"}, "ground_state": {"method": "r²SCAN", "program": "dft", "energy_above_hull_meV_per_atom": 34, "magnetic_order": "none"}, "notes_on_the_results": {"notes": ["Without the coupling, neither edge is a threefold level that lies clear of the other bands, so no split-off energy is given.", "The remaining notes are on the crystal's structure and ground state.", "In r²SCAN, a gap as narrow as this crystal's is often half the real one, or less."]}, "run_times": {"this_property": ["r²SCAN+SOC single point with band energies (12 atoms, 72 k-points, with a search for the band edges over many further k-points): 23 s on 16 vCPUs (AMD EPYC)."]}}